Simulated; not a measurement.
{"formula": "Zn2GaAl3", "space_group": "P6_3/mmc", "property": "optical response and colour of a metal", "method": {"name": "r²SCAN", "program": "dft", "known_error": "In our tests on 21 metals, its reflectance near 633 nm missed the measured one by 4 percentage points in the median, but by 19 to 28 in copper, TiN and AuAl₂, and in an earlier test by 38 in VN."}, "notes": ["The spectrum is that of independent particles, without local fields or spin–orbit coupling. The free electrons' damping isn't calculated, but taken as 0.1 eV. The transitions between bands are smeared by 0.1 eV, and their lifetimes, which would smooth peaks and dips, are left out.", "A reflectance is a flat surface's at normal incidence, and the colour is that of its mirror reflection in daylight. They and ε are means over polarisations. The film is free-standing and has that mean ε, and the sunlight is AM1.5G. The sphere is far smaller than the wavelength, and a value for a range is a mean over photon energy.", "The lowest plasmon is taken as the first energy at which ε₁ rises through zero with an ε₂ under 2, or under 5 if that zero is sharp. The strongest peak of energy loss can lie far higher. Over 8 eV ε₁ often grazes zero, so the plasmon can be many eV wide, and another zero could have counted. Its energy hasn't been tested against measurement."], "values": {"unscreened_plasma_energy_of_free_electrons_eV": 8.54, "least_unscreened_plasma_energy_over_polarisations_eV": 8.48, "polarisation_of_plasmon_and_onset": "none, as they are those of the mean ε", "lowest_plasmon_eV": 14.79, "interband_onset_eV": null, "reflectance_percent": {"450 nm": 90, "550 nm": 91, "633 nm": 90, "650 nm": 89}, "permittivity_at_633_nm": {"ε1": -61, "ε2": 30}, "interband_ε2": {"0.5 eV": 250, "0.75 eV": 152, "1 eV": 167, "1.25 eV": 102, "1.5 eV": 62, "2 eV": 26, "3 eV": 8.2, "5 eV": 1.3}, "plasmonic_quality_−ε1/ε2_at_633_nm": 2.1, "colour_CIELAB": {"L*": 96, "a*": -1, "b*": 1, "C*": 1}, "sunlight_absorbed_by_an_opaque_piece_percent": 11, "daylight_through_a_10_nm_film_percent": 7, "width_of_hyperbolic_range_eV": 0.0, "absorption_of_a_small_sphere_in_water_um2_per_um3": {"400 to 700 nm": 2.7, "700 to 1350 nm": 0.78}, "mean_interband_ε2_from_800_to_2500_nm": 141}, "structure": {"cell": {"a": 2.832, "c": 26.969}, "sites": [["Zn", "4f", "1/3", "2/3", 0.0819], ["Ga", "2b", 0, 0, 0.25], ["Al", "2a", 0, 0, 0], ["Al", "4f", "1/3", "2/3", 0.6637]], "relaxed_in": "r²SCAN", "starting_structure": "a calculated one from the Alexandria database"}, "ground_state": {"method": "r²SCAN", "program": "dft", "energy_above_hull_meV_per_atom": 47, "magnetic_order": "none"}, "notes_on_the_results": {"notes": ["The free electrons' plasma energy is 8.54 eV (8.6 across c and 8.5 along c). With the transitions between bands, the lowest plasmon lies at 14.79 eV, where the mean ε₁ rises through zero and ε₂, with the free electrons' part, is 0.27.", "Up to 8 eV, the mean ε₂ of the transitions between bands has a local peak of 247 at 0.5 eV. It is already over 1 at 0.3 eV, the lowest energy that is looked at, so no onset is given. A clear window, in which it stays under 1 just above the plasmon, is looked for only where the plasmon lies under 5 eV.", "The absorption of a small sphere of it in water has no strong, clear peak between 0.5 and 5 eV, but rises to 24 μm² per μm³ by 5 eV. The sphere's plasmon needs ε₁ near −3.5 and a small ε₂."]}, "run_times": {"this_property": ["r²SCAN single point with independent-particle optics (12 atoms, 450 k-points, 111 bands, k·p interpolation between the k-points): 2.0 min on 4 vCPUs (AMD EPYC)."]}}